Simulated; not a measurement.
{"formula": "Sr2PdAl3", "space_group": "P6_3/mmc", "property": "relaxed structure and formation energy", "method": {"name": "r²SCAN", "program": "dft", "known_error": "On alloys and other crystals with few anions or none in our tests, it missed measured formation enthalpies by 0.05 eV per atom and volumes by 1.5% on average. Its competing phases and elements may have used any of our builds. Put on one zero, their energies agreed within 0.13 meV per atom in nine of ten, but about one magnetic run in fifty ended in another state."}, "notes": ["A learned potential took the relaxation's first steps, and DFT finished it. No distortion of lower symmetry was looked for, except any that an order of spins or orbitals brings, so the crystal may be unstable against one.", "The hull is built from a list of measured and predicted phases of these elements, in the same method. Most of those were relaxed by a learned potential and then loosely by DFT, which in a few left the potential's cell as it was.", "In our tests the cohesive energies of 22 transition metals missed by 0.4 eV per atom on average, and a compound carries its elements' errors in proportion.", "The states at the Fermi level are averaged over about 0.1 eV.", "The formation energy is relative to fcc Sr (ferromagnetic in r²SCAN, unlike the real metal; the moments lower that metal by about 8 meV per Sr atom), fcc Pd (ferromagnetic in r²SCAN, unlike the real metal; the moments lower that metal by about 10 meV per Pd atom) and fcc Al.", "Our list of phases has no other structure of this formula, so none was compared."], "structure": {"cell": {"a": 5.883, "c": 9.021}, "sites": [["Sr", "4f", "1/3", "2/3", 0.055], ["Pd", "2a", 0, 0, 0], ["Al", "6h", 0.8448, 0.6896, 0.25]], "relaxed_in": "r²SCAN", "before_relaxation": {"source": "a calculated one from the Alexandria database", "space_group": "P6_3/mmc", "cell": {"a": 5.899, "c": 9.082}, "sites": [["Sr", "4f", "1/3", "2/3", 0.0558], ["Pd", "2a", 0, 0, 0], ["Al", "6h", 0.8441, 0.6882, 0.25]]}}, "values": {"formation_energy_eV_per_atom": -0.468, "energy_above_hull_meV_per_atom": 61, "cohesive_energy_eV_per_atom": 3.55, "band_gap_eV": 0.0, "states_at_fermi_level_per_eV_per_atom": 0.41, "unenhanced_sommerfeld_coefficient_mJ_per_K2_per_mol_of_atoms": 0.97, "density_g_per_cm3": 4.45, "volume_Å3_per_atom": 22.53, "magnetic_order": "none", "dimensions_of_bonding": 3, "is_polar": false, "nearest_neighbours_Å": {"Al–Al": 2.74, "Pd–Al": 2.75, "Sr–Al": 3.3}, "neighbours": {"Sr": "9 Al (3 at 3.30 and 6 at 3.43 Å), 3 Pd at 3.43 Å and 4 Sr (1 at 3.52 and 3 at 3.54 Å)", "Pd": "6 Al at 2.75 Å and 6 Sr at 3.43 Å [icosahedron]", "Al": "4 Al (2 at 2.74 and 2 at 3.14 Å), 2 Pd at 2.75 Å and 6 Sr (2 at 3.30 and 4 at 3.43 Å) [icosahedron]"}, "lowest_mixture_of_other_formulas": [{"formula": "SrPdAl2", "space_group": "Cmcm", "share_of_atoms": 0.667, "formation_energy_eV_per_atom": -0.665, "structure_is_by_analogy": true}, {"formula": "Sr8Al7", "space_group": "P2_13", "share_of_atoms": 0.208, "formation_energy_eV_per_atom": -0.244, "structure_is_from": "the Materials Project"}, {"formula": "Sr4Al5", "space_group": "P6_3/mmc", "share_of_atoms": 0.125, "formation_energy_eV_per_atom": -0.282, "structure_is_by_analogy": true}], "energy_above_that_mixture_meV_per_atom": 61}, "notes_on_the_results": {"notes": ["The relaxed crystal is itself among the listed phases, one from Alexandria.", "No moments survive from a start with parallel spins."]}, "run_times": {"relaxation_and_ground_state": ["The learned potential PET-MAD, first guess at the structure, which DFT may not use (12 atoms): 12 s on 4 vCPUs (AMD EPYC).", "r²SCAN single point, 4 runs (12 atoms): from 7 s (144 k-points, light settings) to 19 s (486 k-points) on 4 vCPUs, summing to 49 s.", "r²SCAN relaxation (12 atoms, 196 k-points, 4 steps): 8 s on 16 vCPUs (AMD EPYC).", "r²SCAN single point with band energies (12 atoms, 245 k-points, bands at 100 k-points): 8 s on 16 vCPUs (AMD EPYC).", "Together these used 8.3 vCPU-minutes."]}}